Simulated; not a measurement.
{"formula": "Mn3NiIr4", "space_group": "Pmmm", "property": "surface energy and work function", "of": {"face": "(0 0 1)", "terminations": ["MnIr, with MnIr at 1.95 Å and MnIr at 3.89 Å beneath it as cut", "NiIr, with MnIr at 1.89 Å beneath it as cut"]}, "method": {"name": "r²SCAN on a slab", "program": "dft", "known_error": "In our r²SCAN tests on four faces of Fe and Ni, work functions were 0.25 to 1.0 eV too low, and Fe's mean surface energy matched measurement; other magnets' are untested."}, "notes": ["The slab was started in the crystal's magnetic order, and no other was tried at the face.", "The surface stress is rough: in our test on one face of a metal, it went from 0.8 to 1.9 N/m with the mesh and the thickness.", "The moments are sizes, for each element's outermost atoms, however deep those lie. Each is within a sphere whose radius is about 0.4 of its atom's shortest bond, so a change in that bond at the face changes the value by that alone.", "The cut breaks 14.5 Ir–Ir (2.70 Å), 14.5 Mn–Ir (2.61 Å), 14.5 Mn–Ni (2.69 Å) and 14.5 Ni–Ir (2.62 Å) bonds per nm², for the two new faces together.", "The slab's two sides differ, so its energy and stress are their means, and any pair of numbers is in the order of the terminations.", "The slab is bare and stoichiometric. A learned potential (PET-OMat) chose its cut and starting positions, from which r²SCAN relaxed it, with its middle held. A reconstruction may have been missed, and no other thickness was tried.", "The values leave out spin–orbit coupling.", "The remaining notes are on the crystal's structure and ground state.", "r²SCAN can give a metal moments that are too large, or that the real one lacks, and can choose the wrong order.", "r²SCAN's large moments on Mn made several metals' volumes over 5% too large in our tests."], "values": {"mean_surface_energy_J_per_m2": 2.83, "work_function_eV": [4.79, 5.03], "mean_tensile_surface_stress_averaged_over_directions_N_per_m": 1.8, "outer_atoms_move_out_from_slab_middle_A": [{"Mn": 0.05, "Ir": -0.07}, {"Ni": -0.07, "Ir": -0.07}], "moment_within_spheres_of_topmost_atoms_μB": [{"Mn": 3.92, "Ni": 0.58}, {"Mn": 3.34, "Ni": 0.81}], "their_moment_within_spheres_in_the_crystal_μB": [{"Mn": 3.34, "Ni": 0.55}, {"Mn": 3.34, "Ni": 0.55}]}, "structure": {"cell": {"a": 3.603, "b": 3.833, "c": 7.683}, "sites": [["Mn", "1a", 0, 0, 0], ["Mn", "2r", 0, 0.5, 0.2548], ["Ni", "1c", 0, 0, 0.5], ["Ir", "1f", 0.5, 0.5, 0], ["Ir", "1h", 0.5, 0.5, 0.5], ["Ir", "2s", 0.5, 0, 0.2521]], "relaxed_in": "r²SCAN", "starting_structure": "a calculated one from the Alexandria database", "slab": {"atoms": 16, "thickness_A": 15.4, "surface_cell": {"a": 3.6, "b": 3.83, "gamma": 90.0}}}, "ground_state": {"method": "r²SCAN", "program": "dft", "energy_above_hull_meV_per_atom": 15, "magnetic_order": "ferrimagnetic"}, "notes_on_the_results": {"notes": ["Another cut of this face gives 2.85 J/m², as the mean of its two sides."]}, "run_times": {"this_property": ["The learned potential PET-OMat, first guess at the structure, which DFT may not use (8 atoms): 10 s on 4 vCPUs (AMD EPYC).", "The learned potential PET-OMat, screening and relaxations of candidate slabs, 3 runs (at most 96 atoms): from 24 s (1 face) to 3.1 min (12 faces) on 16 vCPUs (AMD EPYC), summing to 4.5 min.", "r²SCAN relaxation in a fixed cell, 4 runs (spin-polarised, cell with vacuum): from 44 s (16 atoms, 100 k-points, 5 steps) to 80 s (40 atoms, 28 k-points, 5 steps) on 16 vCPUs (AMD EPYC), summing to 3.7 min.", "r²SCAN single point, 7 runs (spin-polarised): from 15 s (8 atoms, 2,025 k-points) to 99 s (40 atoms, 66 k-points, cell with vacuum) on 16 vCPUs (AMD EPYC), summing to 5.3 min.", "Together these used 3.6 vCPU-hours.", "These runs were for 4 cuts of its faces together."]}}